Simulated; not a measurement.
{"formula": "Pd3Si", "space_group": "Pnma", "property": "dilute substitutional solute", "of": {"solute": "B", "on_the_site_of": "Si"}, "method": {"name": "r²SCAN supercell, relaxed in a fixed cell and corrected for its strain", "program": "dft", "known_error": "In pure non-magnetic metals, plain r²SCAN missed 22 measured heats of solution by 0.13 eV on average and up to 0.5, 32 changes of volume by 0.6 Å³ and up to 3.8, with transition metals' the worst, and 18 bindings with a vacancy by 0.07 eV and up to 0.2, and all three heats at saturation were 0.3 to 0.7 eV too high; no compound was checked."}, "notes": ["One atom of B took the place of one of Si in a supercell of 64 atoms that repeats every 10.6 Å, and the atoms were relaxed in the fixed cell."], "caution": "The crystal's structure or ground state is in some doubt; see the notes after the results.", "structure": {"cell": {"a": 5.829, "b": 7.549, "c": 5.276}, "sites": [["Pd", "4c", 0.0055, 0.25, 0.0973], ["Pd", "8d", 0.1777, 0.0525, 0.6759], ["Si", "4c", 0.393, 0.25, 0.9692]], "relaxed_in": "r²SCAN", "starting_structure": "a calculated one from the Materials Project"}, "values": {"replaces": "Si", "heat_of_solution_from_its_element_eV": -0.71, "chemical_potential_of_the_replaced_atom_for_that_heat_from_its_element_eV": -2.33, "heat_of_solution_at_saturation_eV": 0.25, "change_of_volume_Å3_per_solute_atom": -6.2}, "ground_state": {"method": "r²SCAN", "program": "dft", "energy_above_hull_meV_per_atom": 0, "magnetic_order": "none"}, "notes_on_the_results": {"notes": ["Its heat of solution on Si is −0.71 eV, counted from α-rhombohedral B (space group R-3m), so dissolving it gives off heat. That is for the growth of the host that favours the solute most, with a chemical potential, counted from the element at 0 K, of −2.33 eV for Si, in equilibrium with solid Pd₉Si₂ from the Materials Project. At saturation the heat on Si is 0.25 eV, with chemical potentials, counted from the elements at 0 K, of −0.37 eV for B and −1.74 eV for Si, in equilibrium with solid Pd₃B from the Materials Project. The higher the heat at saturation, the less dissolves there. The other elements' sites weren't calculated, and may be cheaper.", "Relaxing moves the nearest atoms: 8 Pd by between 0.24 Å inwards and 0.05 Å outwards. The B ends 0.04 Å off the site, and as nearest neighbours has 8 Pd at 2.15 to 2.63 Å. By the cell's stress and the host's bulk modulus, each atom of B would shrink the crystal by 6.2 Å³, or 43% of a mean atom's volume. For the fixed cell's strain, 0.02 eV has been taken off its energy there. This state has no moments, and no run started with one on the solute.", "No site between the atoms was calculated, and B usually prefers one in a metal. The cell was relaxed again after the B had been pushed 0.3 Å off its place, so that no symmetry could hold it. That gained no more than 0.02 eV. A lower form may still have been missed. Zero-point motion and the entropy of vibrations are left out.", "The remaining notes are on the crystal's structure and ground state.", "Learned potentials relaxed some other structures of this formula and put them higher, and DFT didn't calculate them, so one may still be lower."]}, "run_times": {"this_property": ["Choice of a supercell: 2 s on 16 vCPUs (AMD EPYC).", "r²SCAN single point (16 atoms, 576 k-points): 17 s on 16 vCPUs (AMD EPYC).", "r²SCAN single point, 4 runs: from 11 s (16 atoms, 576 k-points) to 3.1 min (64 atoms, 144 k-points) on 16 vCPUs (AMD EPYC), summing to 5.2 min.", "r²SCAN relaxation in a fixed cell, 3 runs (64 atoms, 3×3×3 k-mesh): from 67 s (4 steps) to 2.1 min (5 steps) on 16 vCPUs (AMD EPYC), summing to 4.5 min.", "Together these used 2.7 vCPU-hours.", "Its runs, timed or not, include those on the perfect crystal, but not any shared ones behind its elements' energies and its competing phases."]}}